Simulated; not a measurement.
{"property": "hyperfine couplings of a paramagnetic defect, as ESR and ENDOR would see them", "host": "silicon", "formula": "Si", "defect": "Bi on a site of Si next to a vacancy of Si", "symbol": "Bi_Si–v_Si", "charge": -1, "spin_S": "1", "method": "Every coupling is calculated by DFT, and not measured, in the plane-wave PAW program VASP 6.6.1 (a patched build), with the tensors as in Szász, Hornos, Marsman and Gali (Phys. Rev. B 88, 075202). Each is under its method's name: the screened hybrid HSE06; DD-PBE0, an unscreened hybrid with a share of 1/ε∞ = 0.089 of exact exchange (with ε∞ from HSE06 in our DFT code); the meta-GGA r²SCAN; or the GGA PBEsol. With less exact exchange a trapped carrier tends to spread further. The cell has 216 sites, on r²SCAN's lattice from our DFT code, with the Γ point alone, a cutoff of 400 eV and the PAW files Bi_d and Si_GW. The starting structure and the spin came from an earlier search over sites, shapes and spins, in r²SCAN and HSE06 in our DFT code. HSE06 relaxed it at that spin, aiming at forces under 0.05 eV/Å. Each method was then made self-consistent at that one structure and spin, from HSE06's orbitals. To show the one k-point's error, which is probably smaller in the hybrids, PBEsol was also run on a 2×2×2 Monkhorst–Pack mesh. It leaves out the frozen core's polarisation at Bi and Si. No quadrupole coupling is given for Bi, as the field gradient there depends too much on the PAW file or on spin–orbit coupling. The calculation is scalar-relativistic, with no spin–orbit coupling, and so has no g shift and no orbital term. It has no vibrations either. Nuclear spins, moments and abundances are from EasySpin's table, after Stone (IAEA INDC(NDS)-0658 and 0650).", "lab_check": "For nuclei other than transition-metal guests' own, the method passed its check against 73 measured couplings of 45 centres: HSE06's median error in a coupling's size was 7%, with 65 within 30%. DD-PBE0's was 7%, r²SCAN's 10% and PBEsol's 19%. HSE06's median error in 16 measured quadrupole couplings' sizes was 8%, and 58 of 71 centres had the point group of their source's model. Signs weren't checked, and many of the measured values were read from abstracts or from others' tables. Another 8 measured centres have no finished calculation.", "known_error": "In tests in HSE06 on a few centres, the largest coupling of the atom with the most spin changed by up to 7% in a cell twice as large (5 centres, in SiC, AlN, Si₃N₄ and HfO₂), by up to 3% with a higher cutoff and finer grids (9 centres), and by under 1% when relaxed further (10). In the first two of those tests, weaker couplings changed by up to 11% and 6%. All of those were at the Γ point. For five more centres in smaller cells of InGaZnO₄, In₂O₃ and ZnO, three of them at a mean-value point, the higher cutoff and finer grids changed none by over 4%. In narrower gaps the spin reaches further, and the errors are larger: for Se⁺ in Si, in PBEsol, 512 sites on a mesh changed the nearest Si's coupling by about 20%, and a weaker one by over a factor of two. Each PAW file was tested on a few small radicals or free ions, against all-electron X2C in PySCF in the same functional, with the coupling's operator by our own code. Each isotope below has VASP's error in a for the worst test with s-like spin, and for the worst with pure p or d spin, whose a comes from polarisation alone, where there was such a test. Those errors are percentages of the all-electron HSE06 value, and a positive one lies on the side away from zero. With p or d spin, much of r²SCAN's and PBEsol's difference from HSE06 in a is this error in the core's treatment, so b and the atoms' spins compare the functionals more fairly. The field gradients weren't tested in that way. Quadrupole couplings of B, Zn, Ga, Ge and In may be somewhat off. Searching 61 defects again, with three times the random moves, found a lower state at 7 of their 183 stable charges (4%).", "definitions": "Couplings are for H = S·A·I, with the state's whole spin S, and include the sign of the isotope's magnetic moment. The isotropic part a is the contact term. The axial part b is half of the dipolar principal value of largest size, so an axial tensor has a + 2b along its axis and a − b across it. At g = 2, 28.0 MHz splits a line by 1 mT. Vzz is the electric field gradient's principal value of largest size, and η is |Vxx − Vyy|/|Vzz|. In the methods other than HSE06, b and Vzz are from the principal values whose axes lie nearest to HSE06's. An atom's spin is the net spin, in electrons, of all the space that is nearer to it than to any other atom, so a vacancy's is shared among its neighbours. The parts by angular momentum are those within its PAW sphere, which misses much of a diffuse orbital and can take in some of a neighbour's. Places are in Å from the defect's middle. They and the axes are in the Cartesian frame of the primitive cell below. A small v is a vacancy.", "notes": ["Another state, with Sz = 0, was relaxed too, and in HSE06 lies 0.07 eV above this one. That one has opposed spins, and so is a mixture of spin states, whose own energies usually lie further apart."], "structure_in_HSE06": {"in_words": "One Bi lies 0.65 Å from a 4-fold site of Si, with 6 Si at 2.71 to 3.27 Å. A 4-fold site of Si is empty, 1.71 Å from the Bi.", "atoms_as_element_x_y_z_spin": ["Bi 0.49 0.49 -0.49 0.01", "Si 0.79 -1.81 1.81 0.36", "Si -1.81 -1.81 -0.79 0.36", "Si -1.81 0.79 1.81 0.36", "Si 2.27 2.27 0.55 0.05", "Si 2.27 -0.55 -2.27 0.05", "Si -0.55 2.27 -2.27 0.05"]}, "spin_on_all_atoms_by_element": {"HSE06": {"Bi": 0.01, "Si": 1.99}, "DD-PBE0": {"Bi": 0.02, "Si": 1.98}, "r²SCAN": {"Bi": 0.0, "Si": 2.0}, "PBEsol": {"Bi": 0.03, "Si": 1.97}, "PBEsol on the mesh": {"Bi": 0.03, "Si": 1.97}}, "isotopes": {"²⁰⁹Bi": {"I": "9/2", "γ/2π_MHz/T": 6.962, "Q_barn": -0.516, "natural_abundance_percent": 100.0, "tests_on_radicals": {"with s-like spin": {"all_electron_a_in_HSE06_MHz": 4787, "VASP's_error_percent": {"HSE06": 11, "r²SCAN": 16, "PBEsol": 15}}, "with pure p spin": {"all_electron_a_in_HSE06_MHz": -1416, "VASP's_error_percent": {"HSE06": 11, "r²SCAN": 11, "PBEsol": 9}}, "VASP's_error_in_b_in_HSE06_percent": 3}}, "²⁹Si": {"I": "1/2", "γ/2π_MHz/T": -8.465, "natural_abundance_percent": 4.6832, "tests_on_radicals": {"with s-like spin": {"all_electron_a_in_HSE06_MHz": -416, "VASP's_error_percent": {"HSE06": 1, "r²SCAN": -5, "PBEsol": 2}}, "with pure p spin": {"all_electron_a_in_HSE06_MHz": -145, "VASP's_error_percent": {"HSE06": 3, "r²SCAN": -15, "PBEsol": 8}}, "VASP's_error_in_b_in_HSE06_percent": -1}}}, "about_the_shells": "No symmetry was imposed on the runs. The approximate point group has those of the crystal's operations that keep the nearby atoms within 0.07 Å (0.2 Å in a flexible network, if its bonds match), and the main spins and their couplings within 15%, in HSE06 or on a mesh if one was run. Spins and tensors are averaged over it, since the supercell and its k-point often have less symmetry than the defect. Where they split like nuclei by more than that, the group found is too low. A shell is the nuclei of one element that lie about as far from the defect's middle and whose principal values match within about 5% of the largest, by symmetry or by chance. Its values are their mean, and its place, neighbours and axis are those of one of them. Only the defect's own atoms, those with the most spin and the most strongly coupled are given, and none that lies nearly as close to the defect's image in the next cell. The values are for one frozen structure, whose spin can be gathered on fewer atoms than ESR finds. A real centre that hops or tunnels between like distortions shows their average, and one on another of the host's sites may differ.", "approximate_point_group": "C3v", "shells": [{"nucleus": "²⁰⁹Bi", "count": 1, "role": "the defect's own", "caution": "Some of these results are doubtful; see the notes after them.", "place_Å": "0.49 0.49 -0.49", "from_the_nearest_atom_with_the_most_spin_Å": 3.27, "neighbours": "3 Si at 2.71 Å", "spin_on_each_atom": {"HSE06": 0.007, "DD-PBE0": 0.017, "r²SCAN": 0.0, "PBEsol": 0.027, "PBEsol on the mesh": 0.03}, "spin_in_its_sphere_in_HSE06": {"s": -0.002, "p": -0.031, "d": 0.018}, "isotropic_a_MHz": {"HSE06": -9.4, "DD-PBE0": 4.67, "r²SCAN": 187, "PBEsol": 7.97, "PBEsol on the mesh": 37.6}, "axial_b_MHz": {"HSE06": 6.53, "DD-PBE0": 4.53, "r²SCAN": 4.07, "PBEsol": 2.81, "PBEsol on the mesh": 3.24}, "principal_values_in_HSE06_MHz": [-15.9, -15.9, 3.66], "axis_of_b_in_HSE06": "0.58 0.58 -0.58", "notes_on_the_results": {"caution": ["Between the one k-point and the mesh, PBEsol differs by over a third in this shell's largest hyperfine coupling, so every method is rough there."]}}, {"nucleus": "²⁹Si", "count": 3, "role": "the one with the most spin in HSE06", "place_Å": "0.79 -1.81 1.81", "neighbours": "3 Si at 2.34 to 2.36 Å", "spin_on_each_atom": {"HSE06": 0.355, "DD-PBE0": 0.324, "r²SCAN": 0.341, "PBEsol": 0.276, "PBEsol on the mesh": 0.288}, "spin_in_its_sphere_in_HSE06": {"s": 0.038, "p": 0.116}, "isotropic_a_MHz": {"HSE06": -168, "DD-PBE0": -150, "r²SCAN": -168, "PBEsol": -139, "PBEsol on the mesh": -136}, "axial_b_MHz": {"HSE06": -18.6, "DD-PBE0": -16.8, "r²SCAN": -17.8, "PBEsol": -13.8, "PBEsol on the mesh": -14.4}, "principal_values_in_HSE06_MHz": [-205, -149, -149], "axis_of_b_in_HSE06": "0.59 -0.57 0.57"}, {"nucleus": "²⁹Si", "count": 3, "place_Å": "2.27 -0.55 -2.27", "from_the_nearest_atom_with_the_most_spin_Å": 4.51, "neighbours": "3 Si at 2.34 Å and 1 Bi at 2.71 Å", "spin_on_each_atom": {"HSE06": 0.051, "DD-PBE0": 0.05, "r²SCAN": 0.055, "PBEsol": 0.045, "PBEsol on the mesh": 0.051}, "spin_in_its_sphere_in_HSE06": {"s": 0.004, "p": 0.021}, "isotropic_a_MHz": {"PBEsol": -10.7, "PBEsol on the mesh": -15.0}, "axial_b_MHz": {"HSE06": -3.4, "DD-PBE0": -3.26, "r²SCAN": -3.53, "PBEsol": -2.8, "PBEsol on the mesh": -3.15}, "principal_values_in_HSE06_MHz": [-21.2, -11.0, -11.0], "axis_of_b_in_HSE06": "0.58 -0.57 -0.58"}, {"nucleus": "²⁹Si", "count": 6, "place_Å": "3.58 -4.57 1.85", "from_the_nearest_atom_with_the_most_spin_Å": 3.92, "neighbours": "4 Si at 2.36 to 2.37 Å", "spin_on_each_atom": {"HSE06": 0.029, "DD-PBE0": 0.029, "r²SCAN": 0.029, "PBEsol": 0.028, "PBEsol on the mesh": 0.03}, "spin_in_its_sphere_in_HSE06": {"s": 0.002, "p": 0.011, "d": 0.001}, "isotropic_a_MHz": {"PBEsol": -7.14, "PBEsol on the mesh": -11.5}, "axial_b_MHz": {"HSE06": -1.97, "DD-PBE0": -1.92, "r²SCAN": -1.95, "PBEsol": -1.72, "PBEsol on the mesh": -1.76}, "principal_values_in_HSE06_MHz": [-13.9, -8.12, -7.85], "axis_of_b_in_HSE06": "0.59 -0.59 0.56"}, {"nucleus": "²⁹Si", "count": 3, "place_Å": "-4.57 -4.57 -0.86", "from_the_nearest_atom_with_the_most_spin_Å": 3.91, "neighbours": "4 Si at 2.36 Å", "spin_on_each_atom": {"HSE06": 0.021, "DD-PBE0": 0.022, "r²SCAN": 0.022, "PBEsol": 0.021, "PBEsol on the mesh": 0.022}, "spin_in_its_sphere_in_HSE06": {"s": 0.002, "p": 0.008, "d": 0.001}, "isotropic_a_MHz": {"HSE06": -8.57, "DD-PBE0": -8.48, "r²SCAN": -9.57, "PBEsol": -9.01, "PBEsol on the mesh": -8.55}, "axial_b_MHz": {"HSE06": -1.44, "DD-PBE0": -1.44, "r²SCAN": -1.47, "PBEsol": -1.32, "PBEsol on the mesh": -1.35}, "principal_values_in_HSE06_MHz": [-11.4, -7.21, -7.04], "axis_of_b_in_HSE06": "0.58 0.58 0.57"}, {"nucleus": "²⁹Si", "count": 6, "place_Å": "2.20 -3.19 0.51", "from_the_nearest_atom_with_the_most_spin_Å": 2.36, "neighbours": "4 Si at 2.36 to 2.37 Å", "spin_on_each_atom": {"HSE06": 0.037, "DD-PBE0": 0.037, "r²SCAN": 0.035, "PBEsol": 0.037, "PBEsol on the mesh": 0.037}, "spin_in_its_sphere_in_HSE06": {"s": 0.001, "p": 0.009, "d": 0.003}, "isotropic_a_MHz": {"PBEsol": -3.98, "PBEsol on the mesh": -7.26}, "axial_b_MHz": {"HSE06": -1.97, "DD-PBE0": -1.95, "r²SCAN": -1.91, "PBEsol": -1.92, "PBEsol on the mesh": -1.68}, "principal_values_in_HSE06_MHz": [-9.21, -3.6, -3.0], "axis_of_b_in_HSE06": "0.67 -0.59 -0.46"}], "zero_field_splitting": {"about": "It's for H = D(Sz² − S(S+1)/3) + E(Sx² − Sy²), and has only the electrons' magnetic dipole interaction, in one spin-polarised determinant. That leaves out spin–orbit coupling, which matters beside heavier atoms, or where two spins share one atom or a diatomic. It isn't corrected for spin contamination, which can change it by tens of per cent. A D or an E under about 150 MHz can be wholly the supercell's, and where E is near D/3, D's sign means little. Unless symmetry makes it zero, a small E beside a large D is rough, and is given only as a bound. It missed its check against 8 measured centres in diamond, SiC and h-BN: HSE06's median error in D's size was 42%, with 6 too large, and PBEsol's was 23%.", "D_MHz": {"HSE06": 557, "DD-PBE0": 479, "r²SCAN": 469, "PBEsol": 384}, "size_of_E_MHz": {"HSE06": 0, "DD-PBE0": 0, "r²SCAN": 0, "PBEsol": 0}, "axis_in_HSE06": "0.58 0.58 -0.58"}, "agreement_between_methods": {"about": "Each is against HSE06. The overlap is 1 − Σ|s − s′|/Σ(|s| + |s′|) over all atoms, and is 1 where their spins are the same. The counts and the mean are over the shells above that have a principal value of 5 MHz or more in HSE06, and the mean is of the changes' sizes, in the principal value whose axis lies nearest to that of HSE06's largest.", "DD-PBE0": {"overlap_of_the_atoms'_spins": 0.95, "shells_with_the_same_sign_of_a": "5 of 6", "same_strongest_shell": true, "mean_change_in_the_largest_principal_value_percent": 23}, "r²SCAN": {"overlap_of_the_atoms'_spins": 0.96, "shells_with_the_same_sign_of_a": "5 of 6", "same_strongest_shell": true, "mean_change_in_the_largest_principal_value_percent": 214}, "PBEsol": {"overlap_of_the_atoms'_spins": 0.87, "shells_with_the_same_sign_of_a": "5 of 6", "same_strongest_shell": true, "mean_change_in_the_largest_principal_value_percent": 36}}, "host_crystal": {"space_group": "Fd-3m", "primitive_cell_Å": ["0.0000 2.7221 -2.7221", "-2.7221 -2.7221 0.0000", "0.0000 2.7221 2.7221"], "supercell_matrix": [[-3, -6, -3], [-3, 0, 3], [-3, 0, -3]], "nearest_image_Å": 16.3}, "run_times": ["a rough start in PBEsol or PBEsol+U, an HSE06 relaxation, and the couplings in HSE06 and then in the three other methods, and in PBEsol on a mesh, in VASP (215 atoms): 9,625 s on 32 vCPUs (AMD EPYC).", "a rough start in PBEsol or PBEsol+U and an HSE06 relaxation of the other state, in VASP (215 atoms): 1,547 s on 32 vCPUs (AMD EPYC)."]}